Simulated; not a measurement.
{"formula": "BaSrMgSb2", "space_group": "Cmc2_1", "property": "lattice thermal conductivity", "of": {"temperature_K": 300}, "method": {"name": "the phonons' Boltzmann equation with three-phonon, four-phonon and isotope scattering, and wave-like tunnelling between branches, on forces from r²SCAN+rVV10", "program": "The DFT code, phono3py 4.13 and FourPhonon 1.3, with our own scripts for the force constants", "known_error": "In our test of r²SCAN near 300 K on 44 crystals that are bonded in three dimensions, it lay typically 13% above single crystals' measured values and 50% above polycrystals', and one in ten was off by a factor of 2."}, "notes": ["The crystal is taken as perfectly ordered, and any mixing of its elements on one kind of site, as in a solid solution, would usually lower the conductivity, and greatly if their masses differ widely.", "The conductivity is a mean over directions, for the perfect lattice as it is at 0 K, whether or not that survives to this temperature.", "The force constants were fitted to the forces in 142 randomly displaced supercells, with Born charges found by perturbation theory with r²SCAN.", "The strongest bonds set the cubic forces' share, which says little of a loosely held atom.", "The carriers' medians are weighted by the heat that each mode carries, and that of the free path needn't be the product of the other two. These medians follow whichever modes still carry the heat, so more scattering can raise them.", "Branches are counted from the lowest at each wavevector.", "The phonons' mesh has 810 wavevectors, and a listed mode's share of the heat is that of all its equivalent wavevectors together. The modes nearest Γ also stand for the longer waves that the mesh misses, so their shares, and those of the lowest frequencies, depend on the mesh.", "Tunnelling between branches is in the conductivity, and is left out of the shares of the heat and of the medians.", "An element's sites are numbered in the order in which the structure lists them.", "Wavevectors q are in the reciprocal axes of the conventional cell. After ≡ comes the shortest equivalent one.", "The values leave out spin–orbit coupling.", "The remaining notes are on the crystal's structure and ground state.", "Without spin–orbit coupling, a narrow gap in r²SCAN+rVV10 of a compound of Sb, Te, Hg or Tl can be too wide as well as too narrow.", "With spin–orbit coupling a gap in r²SCAN+rVV10 is usually too narrow, so it needn't be nearer the real one than the gap without."], "structure": {"cell": {"a": 4.859, "b": 18.619, "c": 7.819}, "sites": [["Ba", "4a", 0, 0.2013, 0], ["Sr", "4a", 0, 0.0248, 0.3027], ["Mg", "4a", 0, 0.4072, 0.1441], ["Sb", "4a", 0, 0.1652, 0.5544], ["Sb", "4a", 0, 0.4401, 0.5157]], "relaxed_in": "r²SCAN+rVV10", "starting_structure": "a calculated one, made by putting other elements into a structure from the Materials Project or the Crystallography Open Database and relaxing it with the learned potential PET-OMat"}, "values": {"conductivity_W_per_m_K": 2.0, "conductivity_by_axis_W_per_m_K": {"a": 2.6, "b": 1.5, "c": 1.8}, "isotopically_pure_conductivity_W_per_m_K": 2.0, "conductivity_in_100_nm_grains_W_per_m_K": 1.4, "conductivity_by_axis_within_one_100_nm_grain_W_per_m_K": {"a": 1.9, "b": 1.0, "c": 1.3}, "frequency_below_which_heat_is_carried_in_100_nm_grains_cm-1": {"50%": 47, "90%": 95}, "percent_of_heat_by_the_lowest_three_branches_in_100_nm_grains": 56, "lattice_thermal_diffusivity_mm2_per_s": 1.7, "isochoric_heat_capacity_MJ_per_m3_K": 1.13, "heat_carriers": {"median_free_path_nm": 21, "median_speed_km_per_s": 1.7, "median_lifetime_ps": 12, "percent_of_heat_capacity_that_carries_half_the_heat": 1.6}, "frequency_below_which_heat_is_carried_cm-1": {"50%": 36, "90%": 87}, "percent_of_heat_by_frequency_cm-1": {"0 to 20": 22, "20 to 40": 33, "40 to 60": 20, "60 to 80": 13, "80 to 100": 7, "100 to 120": 3, "over 120": 3}, "percent_of_heat_by_branch": {"1": 21, "2": 20, "3": 26, "4": 6, "5": 4, "6": 4, "7 to 30": 19}, "modes_that_carry_the_most_heat": [{"branch": 3, "at": "q = (1/15, 0, 0)", "equivalent_wavevectors": 2, "frequency_cm-1": 19, "speed_km_per_s": 4.0, "lifetime_ps": 94, "percent_of_heat": 3.7}, {"branch": 3, "at": "q = (0, 1/3, 1/9)", "equivalent_wavevectors": 4, "frequency_cm-1": 26, "speed_km_per_s": 3.3, "lifetime_ps": 40, "percent_of_heat": 2.2}, {"branch": 3, "at": "q = (1/15, 0, 1/9)", "equivalent_wavevectors": 4, "frequency_cm-1": 25, "speed_km_per_s": 3.7, "lifetime_ps": 33, "percent_of_heat": 2.0}, {"branch": 2, "at": "q = (1/15, 1/3, 1/9)", "equivalent_wavevectors": 8, "frequency_cm-1": 19, "speed_km_per_s": 2.1, "lifetime_ps": 51, "percent_of_heat": 2.0}, {"branch": 3, "at": "q = (0, 0, 1/9)", "equivalent_wavevectors": 2, "frequency_cm-1": 13, "speed_km_per_s": 2.6, "lifetime_ps": 110, "percent_of_heat": 2.0}, {"branch": 3, "at": "q = (0, 1/3, 0)", "equivalent_wavevectors": 2, "frequency_cm-1": 21, "speed_km_per_s": 3.5, "lifetime_ps": 45, "percent_of_heat": 1.9}, {"branch": 1, "at": "q = (1/15, 0, 1/9)", "equivalent_wavevectors": 4, "frequency_cm-1": 11, "speed_km_per_s": 1.6, "lifetime_ps": 140, "percent_of_heat": 1.8}, {"branch": 3, "at": "q = (1/15, 1/3, 1/9)", "equivalent_wavevectors": 8, "frequency_cm-1": 34, "speed_km_per_s": 3.7, "lifetime_ps": 13, "percent_of_heat": 1.6}], "heat_capacity_weighted_anharmonic_linewidth_percent_of_frequency": 1.4, "cubic_forces_at_classical_thermal_displacements_percent_of_harmonic": 19, "four_phonon_percent_of_heat_carrying_phonons_scattering": 9, "tunnelling_percent_of_conductivity": 4}, "ground_state": {"method": "r²SCAN+rVV10", "program": "dft", "energy_above_hull_meV_per_atom": 0, "magnetic_order": "none"}, "notes_on_the_results": {"notes": ["The conductivity would be 10% higher without four-phonon scattering, and 1% lower in the relaxation-time approximation.", "Our own correction for the longest sound waves, which phono3py's mesh samples poorly, gives 10% of the conductivity.", "The grains' walls are taken to scatter every phonon. The conductivity in grains includes 0.08 W/(m K) of tunnelling, which was calculated again with the walls' scattering added to the modes' widths. The values by axis within one grain include tunnelling.", "Tunnelling isn't calculated again for the mean values without four-phonon scattering and with one isotope of each element, but is held at 0.08 W/(m K).", "By the fitted force constants, the lowest optical mode at Γ is 56 cm⁻¹, with 60% of its kinetic energy on Ba and 34% on Sb (23% on Sb2 and 11% on Sb1); and the lowest mode of the waves that double the cell, at q = (1, 0, 1/2) ≡ (0, 1, 1/2), is 26 cm⁻¹, with 50% of its kinetic energy on Ba, 38% on Sb (29% on Sb1) and 10% on Sr. Under 40 cm⁻¹ the fit can be off by tens of cm⁻¹, and can hide a weak instability. A mode can be low because its atoms are heavy, so these shares needn't show which atom is held most loosely.", "A separate calculation of its harmonic spectrum, by frozen waves, found no imaginary mode at its own wavevectors."]}, "run_times": {"this_property": ["Drawing of randomly displaced supercells: 2 s on 4 vCPUs (AMD EPYC).", "r²SCAN+rVV10 single point, 146 runs: from 6 s (40 atoms, 4 k-points) to 24 s (50 atoms, 2×2×2 k-mesh) on 16 vCPUs (AMD EPYC), summing to 34 min.", "r²SCAN DFPT permittivity and Born charges with their ground state (10 atoms, 80 k-points, further k-points of its own for the field's response): 88 s on 16 vCPUs (AMD EPYC).", "phono3py and FourPhonon, phonon Boltzmann transport with three-phonon scattering and randomly sampled four-phonon processes, after a fit of force constants to given forces (10 atoms, 810 three-phonon q-points): 4.1 min on 16 vCPUs (AMD EPYC).", "Together these used 10 vCPU-hours."]}}